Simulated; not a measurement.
{"formula": "Ba3Sn2O7", "space_group": "Cmmm", "property": "Mössbauer parameters", "of": {"nucleus": "119Sn"}, "method": {"name": "r²SCAN+rVV10", "program": "dft", "known_error": "In our tests its isomer shifts missed 27 measured ones by 0.12 mm/s on average, and its splittings were typically a quarter off, and too large for tin(II)."}, "notes": ["The parameters are for atoms at rest. Velocities are for the γ ray of 23.87 keV. The splitting has the sign of eQVzz, for the excited level's tabulated quadrupole moment Q of −132 mb (Stone, IAEA, INDC(NDS)-0833, 2021).", "The isomer shift is against CaSnO₃ or SnO₂, from the density at the nucleus by a straight line that is fitted to the measured shifts of 27 sites. How well it ranks similar crystals hasn't been tested.", "Spin–orbit coupling is left out, which can move the gradients at and beside Sn. In our tests it moved some heavy elements' by next to nothing, and Bi's in Bi₂Se₃ by over half.", "Where the asymmetry is near 1, the signs and Vzz's axis say little.", "The remaining notes are on the crystal's structure and ground state.", "The gap in r²SCAN+rVV10 is typically 20 to 30% too narrow, by our tests."], "caution": "The crystal's structure or ground state is in some doubt; see the notes after the results.", "structure": {"cell": {"a": 4.158, "b": 21.885, "c": 4.052}, "sites": [["Ba", "2a", 0, 0, 0], ["Ba", "4i", 0, 0.1825, 0], ["Sn", "4j", 0, 0.4049, 0.5], ["O", "2c", 0.5, 0, 0.5], ["O", "4i", 0, 0.4058, 0], ["O", "4j", 0, 0.0937, 0.5], ["O", "4j", 0, 0.3114, 0.5]], "relaxed_in": "r²SCAN+rVV10", "starting_structure": "a calculated one from the Alexandria database"}, "values": {"sites": {"Sn": {"isomer_shift_mm_per_s": 0.12, "quadrupole_splitting_mm_per_s": -0.5, "Vzz_1e21_V_per_m2": 5.4, "asymmetry": 0.85, "Vzz_axis": "along a (towards a neighbouring O)"}}}, "ground_state": {"method": "r²SCAN+rVV10", "program": "dft", "energy_above_hull_meV_per_atom": 81, "magnetic_order": "none"}, "notes_on_the_results": {"notes": ["By Löwdin's projections, Sn's valence shell holds 0.75 s and 1.52 p electrons, of which the p orbital along the axis of Vzz holds 0.50 electrons, and the two across it 0.51 each on average. These counts move charge from anions to cations, so they compare only between sites with like neighbours, and to about 0.03 electron. In our tests an imbalance of under 0.2 electron followed the gradient poorly. In a few test crystals an s electron was worth about +3.6 mm/s of shift, and a p electron −0.4.", "The remaining notes are on the crystal's structure and ground state.", "The crystal lies 81 meV per atom above another structure of this formula, one from the Materials Project in space group I4/mmm."]}, "run_times": {"this_property": ["r²SCAN+rVV10 single point with electric field gradients (12 atoms, 243 k-points): 18 s on 4 vCPUs (AMD EPYC).", "r²SCAN+rVV10 single point (12 atoms, 243 k-points): 23 s on 4 vCPUs (AMD EPYC).", "Together these used 2.7 vCPU-minutes."]}}